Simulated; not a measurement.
{"formula": "Sc6Ru5Al", "space_group": "Immm", "property": "orbital make-up of the electronic states", "method": {"name": "r²SCAN, with Löwdin's projections of the states", "program": "our DFT code", "known_error": "In our tests on 61 crystals, our DFT code and VASP agreed within 0.05 eV on a centre and 1 point on a share nine times in ten, but another choice of orbitals often changes a share by 10 to 60% of itself, and typically moves a centre by 0.1 eV, or by 0.3 for an early metal's d and 0.7 for a metal's p."}, "notes": ["Our DFT code projects the states on free atoms' orbitals, made orthogonal by Löwdin's method, and our own script averages over energy, so counts and shares are approximate.", "A shell's centre is the mean energy of the middle 80% of its filled states, over all its element's atoms, and its marks are the means around their 10% and 90% points. Its count includes its share of the bonds, so a formally empty shell has one too.", "Energies are from the Fermi level, and states are counted down to −12 eV, or −17 for Sc 3d and Al 3p. A shell may have gaps between its marks, so its centre is a mean and needn't be a level. Weight in a distant band can pull a mark far out, and the centre too.", "Densities of states are of both spins, and are converged to about 5%, except beside narrow peaks and in dips. Those at the Fermi level are averaged over about 0.1 eV, so beside a steep edge they take in its tail.", "The rest of the states lies in shells that aren't named, such as most elements' outer s, or in no orbital, as between the atoms. Most metals' empty p shells aren't projected on, so their neighbours' counts and shares take in part of that weight.", "The d shell of Sc is wide enough to take in part of the neighbours' states, so its weight in the filled states and at the Fermi level can be too high."], "structure": {"cell": {"a": 4.546, "b": 6.49, "c": 13.593}, "sites": [["Sc", "4g", 0, 0.2333, 0], ["Sc", "8l", 0, 0.2584, 0.3277], ["Ru", "2b", 0, 0.5, 0.5], ["Ru", "4i", 0, 0, 0.1678], ["Ru", "4j", 0.5, 0, 0.3403], ["Al", "2c", 0.5, 0.5, 0]], "relaxed_in": "r²SCAN", "starting_structure": "a calculated one from the Alexandria database"}, "values": {"filled_shells": {"Sc 3d": {"electrons_per_atom": 1.8, "centre_eV": -1.87, "lower_mark_eV": -3.3, "upper_mark_eV": -0.4}, "Ru 4d": {"electrons_per_atom": 7.6, "centre_eV": -1.8, "lower_mark_eV": -3.1, "upper_mark_eV": -0.7}, "Al 3p": {"electrons_per_atom": 2.5, "centre_eV": -2.29, "lower_mark_eV": -4.0, "upper_mark_eV": -0.5}}, "states_at_the_fermi_level_per_eV_per_atom": 0.38, "mean_states_per_eV_per_atom_in_ranges_from_the_fermi_level": {"−1.5 to 0 eV": 1.18, "−0.3 to 0 eV": 0.53, "0 to 0.3 eV": 0.32, "0 to 1.5 eV": 0.32}, "shares_at_the_fermi_level_percent": {"Sc 3d": 41, "Ru 4d": 27, "Al 3p": 8, "the rest": 24}, "states_at_the_fermi_level_per_eV_per_atom_of_its_element": {"Sc 3d": 0.31, "Ru 4d": 0.25, "Al 3p": 0.35}}, "ground_state": {"method": "r²SCAN", "program": "our DFT code", "energy_above_hull_meV_per_atom": 0, "magnetic_order": "none"}, "notes_on_the_results": {"notes": ["Within 1.5 eV of the Fermi level the density of states, per eV and atom and averaged over about 0.1 eV, is highest (1.76) at −0.95 eV. Within 1.5 eV of the Fermi level it is lowest (0.078) at +1.15 eV."]}, "run_times": {"this_property": ["Our DFT code, r²SCAN single point with density of states (12 atoms, 8×8×8 k-mesh, 15×15×15 k-mesh for the density of states): 54 s on 16 vCPUs (AMD EPYC)."]}}